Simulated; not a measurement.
{"formula": "Ca12Al14O33", "space_group": "I-4", "property": "an insulator's quasiparticle gap, as photoemission measures it", "method": {"name": "G₀W₀, starting from the crystal as relaxed in r²SCAN", "program": "dft", "settings": {"start": "r²SCAN"}, "as_run": ["G₀W₀ from r²SCAN, by the DFT code, on the structure that r²SCAN relaxed in the DFT code, with the screening's full dependence on frequency and without spin–orbit coupling or phonons."], "by_quantity": ["band gap, least direct gap: G₀W₀ from r²SCAN"], "in_general": "One step of many-body perturbation theory corrects a starting functional's band edges for screened exchange and correlation. Excitons, phonons and spin–orbit coupling, which usually lower absorption edges, are left out. Started from r²SCAN it averaged 0.1 eV above 24 simple solids' measured gaps, and started from HSE06 0.3, scattering by 0.2. From r²SCAN, shallow filled d levels left gaps too narrow, by 1.4 eV in CuCl and 0.5 in ZnO, probably partly because our basis is incomplete. The DFT code calculates the quasiparticle levels. Our own scripts extrapolate them in plane waves and k-points, interpolate the corrections onto the crystal's denser bands, and for heavy atoms may estimate spin–orbit coupling from its effect in r²SCAN.", "caveats": ["The real crystal has an extra oxide ion in a sixth of its cages, at random. This is an ordered model of it."]}, "notes": ["G₀W₀ from r²SCAN, by the DFT code, on the structure that r²SCAN relaxed in the DFT code, with the screening's full dependence on frequency and without spin–orbit coupling or phonons."], "caution": "Some of these results are doubtful; see the notes after them.", "values": {"band_gap_by_G₀W₀_from_r²SCAN_in_eV": 4.01, "least_direct_gap_by_G₀W₀_from_r²SCAN_in_eV": 4.01, "excess_of_the_least_direct_gap_over_the_band_gap_by_G₀W₀_from_r²SCAN_in_eV": 0}, "structure": {"cell": {"a": 12.002, "c": 11.903}, "sites": [["Ca", "4e", 0, 0, 0.3213], ["Ca", "4f", 0, 0.5, 0.5144], ["Ca", "8g", 0.1113, 0.2468, 0.1227], ["Ca", "8g", 0.1352, 0.7543, 0.6232], ["Al", "2a", 0, 0, 0], ["Al", "2c", 0, 0.5, 0.25], ["Al", "8g", 0.0165, 0.7692, 0.8567], ["Al", "8g", 0.0181, 0.7304, 0.3925], ["Al", "8g", 0.1259, 0.2504, 0.6256], ["O", "2b", 0, 0, 0.5], ["O", "8g", 0.0353, 0.192, 0.7232], ["O", "8g", 0.0373, 0.308, 0.5249], ["O", "8g", 0.058, 0.5972, 0.3411], ["O", "8g", 0.0594, 0.8932, 0.9207], ["O", "8g", 0.0675, 0.3181, 0.9364], ["O", "8g", 0.0691, 0.1938, 0.3068], ["O", "8g", 0.1473, 0.7114, 0.816], ["O", "8g", 0.1534, 0.7797, 0.4273]], "relaxed_in": "r²SCAN", "starting_structure": "a calculated one from the Alexandria database"}, "notes_on_the_results": {"notes": ["Band gap by G₀W₀: 4.01 eV, direct, at Γ. Other k-points, in another valley or along a flat band, lie so near an edge in energy that whether the gap is direct is too close to tell. Taken at face value, the valence band is about as high at the zone-boundary point k = (0.5, 0, 0.5) as at Γ. Here k is in the reciprocal axes of the conventional cell.", "In r²SCAN, G₀W₀'s two edge states lie 2.26 eV apart. With bare exact exchange in place of r²SCAN's exchange and correlation they would lie 10.4 eV apart, so screening takes back 6.4 eV. The quasiparticles' weights Z are 0.75 at the top and 0.87 at the bottom.", "Convergence: 8 k-points, with the screening and the empty bands cut off at 100 eV, give an unconverged 3.56 eV. Extrapolating the mesh, from 4 and 8 points, changes that by −0.01 eV. Extrapolating the basis, by runs with harder PAW files and cutoffs of up to 260 eV on a coarser mesh, and by a remainder that is fitted to higher cutoffs in small cells, changes it by +0.46 eV. The numerical error is about ±0.08 eV, mostly from the basis."], "on_the_method": {"caveats": ["The numerical error is about ±0.08 eV, mostly from the basis."], "uncertainty_of_the_calculation": {"band gap": "0.08 eV"}}}, "run_times": {"this_calculation": ["G₀W₀@r²SCAN quasiparticle energies with their ground state, 2 runs (59 atoms): 39 s (1 k-point, 2,330 bands, 105 eV screening cutoff) and 76 s (4 k-points, 2,127 bands, 100 eV screening cutoff) on 16 vCPUs.", "G₀W₀@r²SCAN quasiparticle energies with their ground state, 3 runs (59 atoms): from 52 s (2×2×2 k-mesh, 2,127 bands, 100 eV screening cutoff) to 4.7 min (1 k-point, 8,397 bands, 260 eV screening cutoff) on 60 vCPUs (AMD EPYC), summing to 7.2 min.", "G₀W₀@r²SCAN quasiparticle energies with their ground state (59 atoms, 1 k-point, 2,127 bands, 100 eV screening cutoff): 72 s on 4 vCPUs (AMD EPYC).", "Together these used 7.8 vCPU-hours."]}}